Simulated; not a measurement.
{"formula": "Ce2Tc2Ge2C", "space_group": "C2/m", "property": "plasma frequency and Fermi velocity", "method": {"name": "r²SCAN", "program": "The DFT code and BoltzTraP2 26.3.1", "known_error": "In our tests on 28 metals, its plasma frequencies missed the measured ones by 13% in the median and were mostly too high, most of all in the magnets Fe and FeSn, at 1.7 and 2.6 times the measured."}, "notes": ["BoltzTraP2 interpolated the bands from 614 irreducible k-points. The sums over the Fermi surface are at 300 K, without spin–orbit coupling. The plasma frequency is Drude's, unscreened. All electrons are taken to have one mean free path λ, which isn't calculated. Correlations that make electrons heavier are left out.", "These are the figures of the magnetic order that is given, and can change much with that order.", "Where Ce's 4f states lie at the Fermi level, their correlation can make the real velocity and plasma frequency far lower.", "The remaining notes are on the crystal's structure and ground state.", "r²SCAN leaves the 4f electron of trivalent Ce at the Fermi level, which can make an insulator a metal. A partly filled 4f shell has several states in r²SCAN, and a calculation can end in one that is up to 0.1 eV per atom above the lowest.", "r²SCAN can give a metal moments that are too large, or that the real one lacks, and can choose the wrong order."], "caution": "The crystal's structure or ground state is in some doubt; see the notes after the results.", "structure": {"cell": {"a": 11.219, "b": 4.181, "c": 7.215, "beta": 128.07}, "sites": [["Ce", "4i", 0.4366, 0, 0.7081], ["Tc", "4i", 0.1994, 0, 0.0868], ["Ge", "4i", 0.1572, 0, 0.7037], ["C", "2a", 0, 0, 0]], "relaxed_in": "r²SCAN", "starting_structure": "a calculated one from the Alexandria database"}, "values": {"plasma_frequency_eV": 1.9, "rms_fermi_velocity_1e5_m_per_s": 1.98, "resistivity_times_mean_free_path_1e-16_ohm_m2": 32.0, "lowest_plasma_frequency_eV": 1.29, "highest_plasma_frequency_eV": 2.51, "resistivity_times_mean_free_path_along_best_axis_1e-16_ohm_m2": 21.2, "resistivity_times_mean_free_path_along_worst_axis_1e-16_ohm_m2": 55.4}, "ground_state": {"method": "r²SCAN", "program": "dft", "energy_above_hull_meV_per_atom": 0, "magnetic_order": "antiferromagnetic", "kind_of_order_is_decided_in_this_method": false}, "notes_on_the_results": {"notes": ["The plasma frequency is 2.51 eV along b, 1.69 at 8° from the normal to the bc plane and 1.29 at 8° from c, with a root mean square of 1.90. On their own k-mesh, these sums have 0.67 states per eV and atom at the Fermi level.", "The resistivity times λ is 21.2 × 10⁻¹⁶ Ω m² along b, 34.9 at 12° from the normal to the bc plane and 55.4 at 12° from c, with a harmonic mean of 32.0.", "The remaining notes are on the crystal's structure and ground state.", "The magnetic order is undecided, since the lowest states are too close to rank with confidence."]}, "run_times": {"this_property": ["r²SCAN single point with band energies, 5 runs (14 atoms, 384 k-points, spin-polarised): from 21 s (bands at 85 k-points) to 2.1 min (bands at 614 k-points) on 16 vCPUs, summing to 6.1 min.", "BoltzTraP2, band interpolation and Boltzmann transport, 3 runs (14 atoms, 20 bands): from 6 s (85 irreducible k-points) to 8 s (614 irreducible k-points) on 4 vCPUs (AMD EPYC), summing to 21 s.", "Together these used 1.7 vCPU-hours."]}}